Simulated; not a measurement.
{"formula": "ZnAs", "space_group": "Pbca", "property": "relaxed structure and ground state", "method": {"name": "PBE", "program": "VASP 6.6.1", "in_general": "The crystal is relaxed with density functional theory in VASP, a plane-wave PAW code, using PBE, a GGA functional, with spin. DFT starts from a learned potential's guess (PET-MAD or PET-OMat) where that lies near the starting structure, and from the starting structure too where the guess goes far. A few collinear magnetic orders are tried wherever a moment survives, and the relaxation keeps the starting symmetry unless such an order lowers it. All this is at 0 K, for perfectly ordered crystals, without zero-point energy, spin–orbit coupling, a Hubbard U or long-range dispersion forces. VASP gives the energies, forces and stresses, and our own optimiser moves the atoms and the cell, with the stress corrected for the finite cutoff."}, "structure": {"cell": {"a": 5.754, "b": 7.323, "c": 7.643}, "sites": [["Zn", "8c", 0.04, 0.1165, 0.1336], ["As", "8c", 0.1363, 0.5741, 0.8984]], "relaxed_in": "PBE", "starting_structure": "a measured one from the Crystallography Open Database", "before_relaxation": {"space_group": "Pbca", "cell": {"a": 5.673, "b": 7.275, "c": 7.557}, "sites": [["Zn", "8c", 0.0414, 0.1202, 0.1355], ["As", "8c", 0.1382, 0.5727, 0.8992]]}}, "values": {"volume_Å3_per_atom": 20.13, "density_g_per_cm3": 5.79, "formation_energy_eV_per_atom": -0.132, "band_gap_eV": 0.23, "least_direct_gap_eV": 0.56, "magnetic_order": "none"}, "measured": ["Measured at 300 K: a = 5.673 Å, b = 7.275 Å and c = 7.557 Å (Fischer et al., Inorganic Chemistry, 2014; COD 4340532). The relaxed volume is 3.3% larger. In the measured cell, the relaxed fractional coordinates put every atom within 0.04 Å of its measured place."], "notes_on_the_results": {"notes": ["Relaxed ZnAs: space group Pbca, 16 atoms in the primitive cell, 20.13 Å³ per atom, 5.79 g/cm³", "Neighbours: Zn has 4 As at 2.49 to 2.72 Å and 1 Zn at 2.70 Å [ZnAs₄, with angles of 89 to 132°]. As has 1 As at 2.46 Å and 4 Zn at 2.49 to 2.72 Å.", "Formation energy: −0.132 eV per atom, from hcp Zn (space group P6_3/mmc) and grey As (space group R-3m).", "Magnetism: no moments survive from a start with parallel spins.", "Band gap (PBE): 0.23 eV, indirect, from a point near k = (0.43, 0, 0) to a point near k = (0.27, 0.22, 0.12). At their nearest, the two edges' k-points lie 0.28 Å⁻¹ apart. The least direct gap is 0.56 eV, at a point near k = (0.46, 0, 0). Here k is in the reciprocal axes of the conventional cell."]}, "run_times": {"this_calculation": ["VASP, PBE single point, 3 runs (16 atoms): from 64 s (16 k-points, spin-polarised, light settings) to 76 s (64 k-points) on 32 vCPUs (AMD EPYC), summing to 3.5 min.", "The learned potential PET-OMat, finite-difference Hessian to precondition DFT's relaxation (16 atoms): 13 s on 4 vCPUs (AMD EPYC).", "VASP, PBE relaxation (16 atoms, 36 k-points, 4 steps): 2.0 min on 32 vCPUs (Intel Xeon).", "VASP, PBE single point with band energies (16 atoms, 72 k-points, bands at 168 k-points): 5.5 min on 32 vCPUs (AMD EPYC).", "Together these used 5.9 vCPU-hours."]}}